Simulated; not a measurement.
{"formula": "Ti8Ir7Al15", "space_group": "Imm2", "property": "relaxed structure and formation energy", "method": {"name": "r²SCAN", "program": "dft", "known_error": "On alloys and other crystals with few anions or none in our tests, it missed measured formation enthalpies by 0.05 eV per atom and volumes by 1.5% on average. Its competing phases and elements may have used any of our builds. Put on one zero, their energies agreed within 0.13 meV per atom in nine of ten, but about one magnetic run in fifty ended in another state."}, "notes": ["A learned potential took the relaxation's first steps, and DFT finished it. No distortion of lower symmetry was looked for, except any that an order of spins or orbitals brings, so the crystal may be unstable against one.", "The values with spin–orbit coupling rest on a further run, with no atom moved. All the others leave it out.", "The hull is built from a list of measured and predicted phases of these elements, in the same method. Most of those were relaxed by a learned potential and then loosely by DFT, which in a few left the potential's cell as it was.", "In our tests the cohesive energies of 22 transition metals missed by 0.4 eV per atom on average, and a compound carries its elements' errors in proportion.", "The states at the Fermi level are averaged over about 0.1 eV.", "A label such as Ti1 counts that element's sites, in the structure's order.", "The formation energy is relative to ω-Ti (lower in r²SCAN than its usual form), fcc Ir and fcc Al.", "Our list of phases has no other structure of this formula, so none was compared."], "values": {"formation_energy_eV_per_atom": -0.896, "energy_above_hull_meV_per_atom": 0, "cohesive_energy_eV_per_atom": 5.6, "band_gap_eV": 0.0, "states_at_fermi_level_per_eV_per_atom": 0.53, "unenhanced_sommerfeld_coefficient_mJ_per_K2_per_mol_of_atoms": 1.25, "density_g_per_cm3": 7.85, "volume_Å3_per_atom": 15.03, "magnetic_order": "none", "formation_energy_with_spin_orbit_eV_per_atom": -0.893, "band_gap_with_spin_orbit_eV": 0.0, "states_at_fermi_level_with_spin_orbit_per_eV_per_atom": 0.46, "dimensions_of_bonding": 3, "is_polar": true, "nearest_neighbours_Å": {"Ir–Al": 2.49, "Ti–Ir": 2.55, "Ti–Al": 2.57}, "neighbours": {"Ti1": "9 Al at 2.59 to 2.87 Å and 4 Ir at 3.08 Å", "Ti2": "7 Al at 2.57 to 2.96 Å, 2 Ti at 2.97 Å and 4 Ir at 3.08 Å", "Ti3": "4 Ir (1 at 2.55, 1 at 2.63 and 2 at 2.66 Å), 6 Al at 2.79 to 2.97 Å and 3 Ti (2 at 2.94 and 1 at 2.97 Å)", "Ti4": "8 Al at 2.59 to 2.93 Å, 1 Ti at 2.94 Å and 4 Ir at 3.02 to 3.13 Å", "Ir1": "2 Ti at 2.55 Å and 6 Al at 2.57 Å", "Ir2": "6 Al (2 at 2.50, 2 at 2.51 and 2 at 2.67 Å) and 6 Ti (2 at 2.63 and 4 at 3.09 Å)", "Ir3": "8 Al at 2.49 to 2.67 Å and 4 Ti at 3.07 Å", "Ir4": "7 Al at 2.49 to 2.67 Å and 5 Ti (1 at 2.66 and 4 at 3.02 to 3.13 Å)", "Al1": "6 Ti (1 at 2.57 and 5 at 2.59 Å) [octahedron]", "Al2": "4 Ir (1 at 2.57 and 3 at 2.67 Å), 5 Al (2 at 2.77, 1 at 2.78 and 2 at 2.96 Å) and 4 Ti (1 at 2.87, 2 at 2.89 and 1 at 2.95 Å)", "Al3": "3 Ir (1 at 2.50 and 2 at 2.51 Å), 3 Ti (1 at 2.75 and 2 at 2.77 Å) and 3 Al (1 at 2.78 and 2 at 2.79 Å)", "Al4": "3 Ir at 2.49 Å, 4 Ti (2 at 2.72, 1 at 2.75 and 1 at 2.79 Å) and 2 Al at 2.78 Å", "Al5": "4 Ir (1 at 2.57, 2 at 2.66 and 1 at 2.67 Å), 6 Al (2 at 2.78, 1 at 2.79 and 3 at 2.96 Å) and 3 Ti (1 at 2.87 and 2 at 2.88 Å)", "Al6": "4 Ir (1 at 2.57 and 3 at 2.66 Å), 4 Al (1 at 2.78, 2 at 2.79 and 1 at 2.96 Å) and 5 Ti (2 at 2.93, 1 at 2.96 and 2 at 2.97 Å)", "Al7": "3 Ir (2 at 2.49 and 1 at 2.50 Å), 5 Ti (1 at 2.72, 2 at 2.77 and 2 at 2.81 Å) and 1 Al at 2.79 Å", "Al8": "3 Ir (2 at 2.50 and 1 at 2.51 Å), 3 Ti (2 at 2.73 and 1 at 2.76 Å) and 7 Al (3 at 2.77 to 2.78 and 4 at 3.24 to 3.31 Å)"}, "lowest_mixture_of_other_formulas": [{"formula": "Ti3Ir4Al8", "space_group": "Fm-3m", "share_of_atoms": 0.661, "formation_energy_eV_per_atom": -0.9, "structure_is_by_analogy": true}, {"formula": "Ti13Ir8Al9", "space_group": "R3m", "share_of_atoms": 0.214, "formation_energy_eV_per_atom": -0.921, "structure_is_by_analogy": true}, {"formula": "TiAl2", "space_group": "I4_1/amd", "share_of_atoms": 0.125, "formation_energy_eV_per_atom": -0.471, "structure_is_from": "the Materials Project"}], "energy_above_that_mixture_meV_per_atom": -45}, "structure": {"cell": {"a": 8.598, "b": 8.622, "c": 12.168}, "sites": [["Ti", "2a", 0, 0, 0], ["Ti", "2a", 0, 0, 0.424], ["Ti", "4c", 0.2439, 0, 0.5962], ["Ti", "8e", 0.2132, 0.2114, 0.2212], ["Ir", "2a", 0, 0, 0.7162], ["Ir", "2b", 0, 0.5, 0.2142], ["Ir", "2b", 0, 0.5, 0.7165], ["Ir", "8e", 0.2501, 0.2518, 0.967], ["Al", "2a", 0, 0, 0.2128], ["Al", "4c", 0.2436, 0, 0.8387], ["Al", "4c", 0.307, 0, 0.0626], ["Al", "4c", 0.3117, 0, 0.3716], ["Al", "4d", 0, 0.2421, 0.8387], ["Al", "4d", 0, 0.2439, 0.5953], ["Al", "4d", 0, 0.3029, 0.0639], ["Al", "4d", 0, 0.312, 0.372]], "relaxed_in": "r²SCAN", "before_relaxation": {"source": "a guess, made by putting other elements into another crystal's structure, and relaxing or resizing it with learned potentials", "space_group": "Imm2", "cell": {"a": 8.618, "b": 8.635, "c": 12.212}, "sites": [["Ti", "2a", 0, 0, 0], ["Ti", "2a", 0, 0, 0.4232], ["Ti", "4c", 0.2441, 0, 0.5978], ["Ti", "8e", 0.2147, 0.209, 0.2255], ["Ir", "2a", 0, 0, 0.7174], ["Ir", "2b", 0, 0.5, 0.2176], ["Ir", "2b", 0, 0.5, 0.7188], ["Ir", "8e", 0.249, 0.2505, 0.9689], ["Al", "2a", 0, 0, 0.2123], ["Al", "4c", 0.2439, 0, 0.8406], ["Al", "4c", 0.304, 0, 0.0664], ["Al", "4c", 0.3127, 0, 0.3752], ["Al", "4d", 0, 0.2424, 0.8409], ["Al", "4d", 0, 0.244, 0.597], ["Al", "4d", 0, 0.2998, 0.0689], ["Al", "4d", 0, 0.3102, 0.3738]]}}, "notes_on_the_results": {"notes": ["The relaxed crystal is itself among the listed phases, one built by analogy with a form of Ti₈Rh₇Al₁₅.", "No lower state came from starting with parallel or opposed spins."]}, "run_times": {"relaxation_and_ground_state": ["The learned potential PET-MAD, first guess at the structure, which DFT may not use (30 atoms): 15 s on 4 vCPUs (AMD EPYC).", "r²SCAN single point (30 atoms, 3×3×3 k-mesh, spin-polarised): 76 s on 4 vCPUs (Intel Xeon).", "r²SCAN single point, 10 runs: from 16 s (30 atoms, 72 k-points, spin-polarised, light settings) to 2.4 min (60 atoms, 36 k-points, spin-polarised, light settings) on 16 vCPUs, summing to 7.2 min.", "r²SCAN relaxation (30 atoms, 108 k-points, 6 steps): 89 s on 16 vCPUs (Intel Xeon).", "r²SCAN single point with band energies (30 atoms, 5×5×5 k-mesh, bands at 95 k-points): 52 s on 16 vCPUs (AMD EPYC).", "r²SCAN single point with density of states (30 atoms, 48 k-points, 384-point k-mesh for the density of states): 36 s on 16 vCPUs (Intel Xeon).", "r²SCAN+SOC single point with density of states (30 atoms, 48 k-points, 384-point k-mesh for the density of states): 65 s on 16 vCPUs (AMD EPYC).", "Together these used 3.1 vCPU-hours."]}}